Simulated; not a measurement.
{"formula": "Ca2GeO4", "space_group": "I4/mmm", "property": "large polarons", "method": {"name": "r²SCAN, by Fröhlich's model and Feynman's solution of it, from the band masses, the Born charges and the vibrations at Γ", "program": "dft", "known_error": "In our tests on six simple semiconductors and halides, the electrons' coupling lay within 20% of the value that follows from measurements in five (listed by Devreese, arXiv:cond-mat/0004497) and was half of it in CuCl (whose measured phonon we took from memory), and holes, edges of d or f bands and compounds of Pb, Bi or Po weren't tested."}, "notes": ["Masses are in electron masses, at the polar phonons' energy from each band edge, and α is the Fröhlich coupling. The model leaves out short-range forces, which can trap a carrier whatever its α.", "Here k is in the reciprocal vectors of the cell that is given.", "The remaining notes are on the crystal's structure and ground state.", "A real form can lie above another if it is made at high pressure or temperature. DFT can also misrank two forms, as r²SCAN puts rutile above anatase, and hcp Co above bcc.", "The gap in r²SCAN is typically 20 to 30% too narrow, by our tests."], "structure": {"cell": {"a": 3.73, "c": 11.706}, "sites": [["Ca", "4e", 0, 0, 0.3543], ["Ge", "2a", 0, 0, 0], ["O", "4c", 0, 0.5, 0], ["O", "4e", 0, 0, 0.1614]], "relaxed_in": "r²SCAN", "starting_structure": "a calculated one from the Materials Project"}, "values": {"electron_frohlich_coupling": 2.13, "electron_polaron_binding_meV": 151, "electron_polaron_mass_m_e": 0.7, "hole_frohlich_coupling": 4.1, "hole_polaron_binding_meV": 297, "hole_polaron_mass_m_e": 4.7, "mean_longitudinal_polar_phonon_meV": 69}, "ground_state": {"method": "r²SCAN", "program": "dft", "energy_above_hull_meV_per_atom": 99, "magnetic_order": "none"}, "notes_on_the_results": {"notes": ["ε∞ is 3.68 and ε₀ is 20.8, and 1/ε∞ − 1/ε₀, as a mean over directions, is 0.222. The longitudinal polar modes that screen most lie between 37 and 100 meV.", "Electrons, at Γ: the conductivity mass is 0.46, and α uses ⟨√m⟩² = 0.45. Summed over the polar modes, α is 2.13, and with a mean phonon of 69 meV the length √(ħ/2mω) is 11.1 Å. The polaron is bound by 151 meV, and its mass is 0.70.", "Holes, at the zone-boundary point k = (0.5, 0.5, 0): the conductivity mass is 1.4, and α uses ⟨√m⟩² = 1.6. Summed over the polar modes, α is 4.10, and with a mean phonon of 68 meV the length √(ħ/2mω) is 5.9 Å. The polaron is bound by 297 meV, and its mass is 4.7. With the band's anisotropy, the coupling adds to the polaron's mass, to first order, as α = 4.91 would in a round band. By direction and band, the masses run from about 0.72 to 6.3 or more, so one mass stands for them only roughly. So heavy a carrier, with so short a length, may really be a small polaron, which this model doesn't describe. The band is no ellipsoid, and by a rough estimate its warping could change the polaron's mass by a tenth to a fifth.", "Each band within 0.12 eV of an edge is calculated out to 0.4 Å⁻¹ from it, and interpolated smoothly between the calculated directions. The conductivity mass is from the carriers' mean squared speed in those bands, by Boltzmann's weights. Their kT is set to two fifths of the phonons' energy, so that a parabolic band's current would be carried at that energy.", "For the coupling and the range of masses, a band is taken as a parabola in each direction, which understates α and the polaron's mass where it flattens further out. Where it doesn't reach the phonons' energy, the parabola is fitted where it comes nearest to that, and is rough. In the coupling, a split-off band counts by its Boltzmann factor at 300 K, or is left out if it's over 0.04 eV away and flat in some direction. A polaron's mass is the conductivity mass times the factor that Feynman's whole solution gives for the ellipsoid that best fits its band.", "The remaining notes are on the crystal's structure and ground state.", "The crystal lies 99 meV per atom above another structure of this formula, a measured one (COD 2104154) in space group Pnma."]}, "run_times": {"this_property": ["r²SCAN DFPT Γ-point phonons, permittivity and Born charges with their ground state (7 atoms, 100 k-points, 240-point k-mesh for the field's response in a reduced basis): 3.9 min on 4 vCPUs (AMD EPYC).", "r²SCAN single point with band energies, 3 runs (7 atoms, 100 k-points): from 3 s (bands at 49 k-points) to 10 s (bands at 169 k-points) on 4 vCPUs, summing to 16 s.", "Together these used 17 vCPU-minutes."]}}